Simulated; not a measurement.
{"formula": "Ba3SiI2", "space_group": "Fddd", "property": "band gap", "method": {"name": "HSE06, without phonons or spin–orbit coupling, but for the values that name the coupling", "program": "dft", "known_error": "In our tests on 27 semiconductors to which it gave under 1 eV, HSE06 missed the measured gap by 0.2 eV on average."}, "notes": ["The change that spin–orbit coupling makes to the gap is from HSE06 made self-consistent with it.", "Coordinates of k are in the reciprocal axes of the conventional cell."], "caution": "The crystal's structure or ground state is in some doubt; see the notes after the results.", "structure": {"origin_choice": 2, "cell": {"a": 10.042, "b": 14.042, "c": 29.523}, "sites": [["Ba", "16e", 0.3347, 0.125, 0.125], ["Ba", "32h", 0.1099, 0.357, 0.2158], ["Si", "16g", 0.125, 0.125, 0.0408], ["I", "16g", 0.125, 0.125, 0.3789], ["I", "16g", 0.125, 0.125, 0.5479]], "relaxed_in": "r²SCAN+rVV10", "starting_structure": "a measured one from the Crystallography Open Database"}, "values": {"band_gap_eV": 0.58, "gap_type": "direct", "valence_top_at": "Γ", "conduction_bottom_at": "Γ", "least_direct_gap_eV": 0.58, "band_gap_with_spin_orbit_eV": 0.57, "least_direct_gap_with_spin_orbit_eV": 0.57}, "ground_state": {"method": "r²SCAN+rVV10", "program": "dft", "energy_above_hull_meV_per_atom": 0, "band_gap_eV": 0.28, "band_gap_with_spin_orbit_eV": 0.27, "magnetic_order": "none"}, "notes_on_the_results": {"notes": ["The conduction bands are as low at the zone-boundary point k = (0, 1, 0), to within 0.01 eV.", "The coupling changes the ground state's gap by at most a third, and on average narrows its direct gaps by under a third of the least one, so the bands are taken not to be inverted by it.", "The remaining notes are on the crystal's structure and ground state.", "The ground state's band edges weren't searched for again with spin–orbit coupling, so its gap with that may be too wide."]}, "run_times": {"this_property": ["HSE06 single point with band energies, 2 runs (24 atoms, 9 k-points): 28 s (bands at 4 k-points) and 35 s (bands at 6 k-points) on 32 vCPUs (AMD EPYC).", "HSE06+SOC single point with band energies, 2 runs (24 atoms, 9 k-points): 93 s (bands at 1 k-point) and 3.8 min (bands at 4 k-points) on 32 vCPUs.", "Together these used 3.4 vCPU-hours."]}}